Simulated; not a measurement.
{"formula": "KIn2PuBr6", "space_group": "R3", "property": "magnetic ground state among collinear orders", "method": {"name": "r²SCAN+rVV10", "program": "dft", "known_error": "On compounds of Ce, Yb and the actinides in our tests, it told rightly whether a magnet has a net moment or is an antiferromagnet in 29 of 41, and gave moments to 30 of 43 that have no magnetic order."}, "notes": ["The moments are spins alone, and a site's is that within a sphere whose radius is about 0.4 of its atom's shortest bond.", "The values with spin–orbit coupling rest on a further run, with no atom moved and the spins started along c. All the others leave it out. A small change in an actinide's spin doesn't show that the coupling matters little.", "A partly filled 5f shell has several states in r²SCAN, and a calculation can end in one that is up to 0.1 eV per atom above the lowest, with another gap and another ranking of the magnetic orders.", "The moments on plutonium are the spins alone, without the orbital moment, which opposes the spin and is usually as large or larger. The real moments on plutonium, and their order, may be quite different, or they may vanish. With five 5f electrons plutonium's real moment is about 1 μB at most, and with six it is zero, so a larger spin here doesn't mean a larger real moment.", "r²SCAN puts the filled 5f levels of plutonium too high and the empty ones too low, so the real gap may be much wider than r²SCAN's, as it was by 1.5 to 2 eV in our tests of three dioxides.", "With spin–orbit coupling a gap in r²SCAN+rVV10 is usually too narrow, so it needn't be nearer the real one than the gap without."], "caution": "Some of these results are doubtful; see the notes after them.", "values": {"magnetic_order": "ferromagnetic", "kind_of_order_is_decided_in_this_method": false, "net_moment_μB_per_formula_unit": 5.0, "magnetisation_T": 0.16, "site_moments_μB": {"Pu": 4.8}, "with_spin_orbit": {"sizes_of_spin_moments_μB": {"Pu": 4.63}, "net_spin_moment_μB_per_formula_unit": 4.86}, "without_it_on_the_same_k_points": {"sizes_of_spin_moments_μB": {"Pu": 4.8}, "net_spin_moment_μB_per_formula_unit": 5.0}, "list_of_orders_from_another_structure_or_filling": [{"order": "spins opposed in 1/3 of the Pu–Pu pairs at 7.96 Å", "energy_meV_per_magnetic_atom": -31}, {"order": "spins opposed in 2/3 of the Pu–Pu pairs at 7.96 Å", "energy_meV_per_magnetic_atom": -26}, {"order": "parallel spins", "energy_meV_per_magnetic_atom": 0}, {"order": "spins opposed in all of the Pu–Pu pairs at 7.96 Å", "energy_meV_per_magnetic_atom": 0.2}]}, "structure": {"cell": {"a": 8.228, "c": 18.796}, "sites": [["K", "3a", 0, 0, 0], ["In", "3a", 0, 0, 0.2239], ["In", "3a", 0, 0, 0.7405], ["Pu", "3a", 0, 0, 0.5174], ["Br", "9b", 0.0062, 0.7347, 0.6163], ["Br", "9b", 0.0687, 0.3379, 0.1086]], "relaxed_in": "r²SCAN+rVV10", "starting_structure": "a calculated one from the Alexandria database"}, "ground_state": {"method": "r²SCAN+rVV10", "program": "dft", "energy_above_hull_meV_per_atom": 62}, "notes_on_the_results": {"notes": ["By their coarse meshes of k-points, the list's energies can be several meV off.", "The crystal's relaxation moved far from the starting structure.", "The magnetic order is undecided, since the lowest states are too close to rank with confidence. One of them has opposed spins and no net moment, and the values are for another.", "This is the lowest state found from eight collinear starts. The list's distances and energies, per Pu, are from rougher runs with fewer k-points, on the structure to which parallel spins first relaxed. With the two compared states relaxed and with the full k-points, the best other state lies 0.1 meV per Pu higher.", "Parallel spins gain 44 meV per Pu by a distortion that changes the crystal's symmetry, to which an opposed order led, and the comparison allows for that. Much of that gain may come from another filling of the f orbitals, and not from the atoms' moves.", "A distortion to a lower symmetry strains the crystal by up to 0.3% and shifts atoms by up to 0.05 Å, which is averaged out in the structure that is given.", "The list is from before parallel spins gained 44 meV per Pu, so its differences hold much of that gain, and aren't couplings of the spins."]}}